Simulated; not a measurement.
{"formula": "Sr4Rh3Zn", "space_group": "Pmm2", "property": "Bader charges", "method": {"name": "r²SCAN, with Bader's analysis of the density", "program": "our DFT code", "known_error": "In our tests on over 100 crystals, our DFT code's and VASP's mean charges of an element differed by 0.01 e in the median, and by about 0.3 e at most, in perchlorates, where our DFT code's match a calculation with all the electrons."}, "notes": ["Sites are numbered by element in the order of the structure's list, and are given only where an element's atoms differ by 0.05 e or more.", "A Bader charge is not an oxidation state: in a salt it's usually smaller, and in an alloy it also counts how the atoms share the space.", "Our own script averages the atoms' charges, and gives any maximum of the density on a bond between two like atoms of a non-metal or metalloid to those atoms.", "Electrons between the atoms, as in an electride, count as an atom's unless the density has a maximum there."], "caution": "The crystal's structure or ground state is in some doubt; see the notes after the results.", "values": {"mean_charges_e": {"Sr": 1.26, "Rh": -1.43, "Zn": -0.72}, "charges_of_unlike_sites_e": {"Rh1": -1.32, "Rh2": -1.67, "Rh3": -1.31}, "mean_basin_volumes_Å3": {"Sr": 22.3, "Rh": 34.7, "Zn": 29.9}}, "structure": {"cell": {"a": 4.489, "b": 4.609, "c": 10.796}, "sites": [["Sr", "1a", 0, 0, 0], ["Sr", "1b", 0, 0.5, 0.4969], ["Sr", "1c", 0.5, 0, 0.2952], ["Sr", "1d", 0.5, 0.5, 0.7734], ["Rh", "1a", 0, 0, 0.6824], ["Rh", "1b", 0, 0.5, 0.1883], ["Rh", "1c", 0.5, 0, 0.5959], ["Zn", "1d", 0.5, 0.5, 0.0928]], "relaxed_in": "r²SCAN", "starting_structure": "a calculated one from the Alexandria database"}, "ground_state": {"method": "r²SCAN", "program": "our DFT code", "energy_above_hull_meV_per_atom": 34, "magnetic_order": "antiferromagnetic", "kind_of_order_is_decided_in_this_method": false}, "notes_on_the_results": {"notes": ["The remaining notes are on the crystal's structure and ground state.", "The magnetic order is undecided, since the lowest states are too close to rank with confidence. DFT often gives a metal weak moments that the real one lacks, so this one's may not be real.", "The ground state leaves out spin–orbit coupling, which is strong on Rh, and can change or remove the moments, and with them the order and any gap."]}, "run_times": {"this_property": ["Our DFT code, r²SCAN single point with Bader charges (16 atoms, 216 k-points, spin-polarised): 96 s on 16 vCPUs (AMD EPYC)."]}}